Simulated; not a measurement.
{"formula": "La2Al2Ge2C", "space_group": "C2/m", "property": "plasma frequency and Fermi velocity", "method": {"name": "r²SCAN", "program": "The DFT code and BoltzTraP2 26.3.1", "known_error": "In our tests on 28 metals, its plasma frequencies missed the measured ones by 13% in the median and were mostly too high, most of all in the magnets Fe and FeSn, at 1.7 and 2.6 times the measured."}, "notes": ["BoltzTraP2 interpolated the bands from 1130 irreducible k-points. The sums over the Fermi surface are at 300 K, without spin–orbit coupling. The plasma frequency is Drude's, unscreened. All electrons are taken to have one mean free path λ, which isn't calculated. Correlations that make electrons heavier are left out."], "caution": "Some of these results are doubtful; see the notes after them.", "values": {"plasma_frequency_eV": 1.4, "rms_fermi_velocity_1e5_m_per_s": 4.01, "resistivity_times_mean_free_path_1e-16_ohm_m2": 108, "lowest_plasma_frequency_eV": 1.21, "highest_plasma_frequency_eV": 1.57, "resistivity_times_mean_free_path_along_best_axis_1e-16_ohm_m2": 94.5, "resistivity_times_mean_free_path_along_worst_axis_1e-16_ohm_m2": 138}, "structure": {"cell": {"a": 11.858, "b": 4.026, "c": 7.239, "beta": 122.48}, "sites": [["La", "4i", 0.4536, 0, 0.7146], ["Al", "4i", 0.1856, 0, 0.0798], ["Ge", "4i", 0.1787, 0, 0.7058], ["C", "2a", 0, 0, 0]], "relaxed_in": "r²SCAN", "starting_structure": "a calculated one from the Alexandria database"}, "ground_state": {"method": "r²SCAN", "program": "dft", "energy_above_hull_meV_per_atom": 50, "magnetic_order": "none"}, "notes_on_the_results": {"notes": ["The plasma frequency is 1.57 eV along b, 1.39 normal to the bc plane and 1.21 along c, with a root mean square of 1.40. On their own k-mesh, these sums have 0.097 states per eV and atom at the Fermi level.", "The resistivity times λ is 94.5 × 10⁻¹⁶ Ω m² along b, 100 at 8° from the normal to the bc plane and 138 at 8° from c, with a harmonic mean of 108.", "In this method it has few carriers, whose number rests on a slight overlap of the bands, so these figures are only rough."]}, "run_times": {"this_property": ["r²SCAN single point with band energies, 5 runs (7 atoms, 300 k-points): from 9 s (bands at 148 k-points) to 16 s (bands at 1,130 k-points) on 16 vCPUs (AMD EPYC), summing to 57 s.", "BoltzTraP2, band interpolation and Boltzmann transport, 3 runs (7 atoms, 4 bands): from 3 s (148 irreducible k-points) to 6 s (1,130 irreducible k-points) on 4 vCPUs (Intel Xeon), summing to 12 s.", "Together these used 16 vCPU-minutes."]}}